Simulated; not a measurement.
{"formula": "NiMn2O8", "space_group": "P-3", "property": "one free layer's structure and bands, and the energy to peel it off the crystal", "method": {"name": "r²SCAN+U+rVV10 (U = 2.4 eV on Ni and 1.7 eV on Mn), with HSE06 for the gap that is marked so", "program": "dft", "known_error": "Layers with moments or a Hubbard U are all but untested against measurement, and in our tests of r²SCAN+rVV10 on others its exfoliation energies lay within the wide scatter of measurements for three crystals and 35% under the one measurement for a fourth, the gaps of 11 monolayers were on average a fifth narrower than tunnelling spectra give on a substrate (which itself narrows them), and the ionisation energies of three dichalcogenides were within 0.15 eV of the usual values on a substrate, so that with the narrow gaps their affinities came out 0.4 to 0.6 eV too large, while wide-gap BN's ionisation energy was 1.5 eV too small. Those tests were all without HSE06."}, "notes": ["The layer's gap and levels depend on the Hubbard U, and on the program: in our tests on three such layers, two programs' gaps differed by 0.03 to 0.5 eV.", "The layer's values leave out spin–orbit coupling.", "The free layer keeps the order of spins that it has within the crystal, and no other was tried.", "The shortest contact between the crystal's layers is O–O.", "The layer was relaxed with about 14 Å of vacuum between its images, keeping its symmetry, and wasn't tested for distortions or unstable vibrations. Its cell is converged to about 0.3% by its stress, with any steps made between relaxations in fixed cells.", "The space group and the ground state are the bulk crystal's, as are the sizes of the errors in the later notes, though their warnings about the method hold for the layer too.", "The remaining notes are on the crystal's structure and ground state.", "In our tests on oxides of divalent Mn or Ni, the gap in r²SCAN with a U was mostly too narrow, by up to 1.8 eV.", "r²SCAN+U+rVV10 can choose the wrong magnetic order, or give one to a crystal that really has none."], "caution": "Some of these results are doubtful; see the notes after them.", "structure": {"free_layer": {"layer_group_in_its_standard_setting": "p-3", "cell": {"a": 4.906, "b": 4.906, "gamma": 120.0}, "columns": ["element", "x", "y", "height_Å", "moment_within_its_sphere_μB"], "atoms": [["Ni", 0.0, 0.0, 0.0, 1.61], ["Mn", 0.3333, 0.6667, -1.723, 0.1], ["Mn", 0.6667, 0.3333, 1.723, 0.1], ["O", 0.3333, 0.6667, -3.28, -0.03], ["O", 0.0384, 0.3441, -1.18, 0.02], ["O", 0.3057, 0.9616, -1.18, 0.02], ["O", 0.6559, 0.6943, -1.18, 0.02], ["O", 0.3441, 0.3057, 1.18, 0.02], ["O", 0.6943, 0.0384, 1.18, 0.02], ["O", 0.9616, 0.6559, 1.18, 0.02], ["O", 0.6667, 0.3333, 3.28, -0.03]], "relaxed_in": "r²SCAN+U+rVV10 (U = 2.4 eV on Ni and 1.7 eV on Mn)"}, "bulk_crystal": {"cell": {"a": 4.933, "c": 6.793}, "sites": [["Ni", "1a", 0, 0, 0], ["Mn", "2d", "1/3", "2/3", 0.2518], ["O", "2d", "1/3", "2/3", 0.482], ["O", "6g", 0.0417, 0.3446, 0.1724]], "relaxed_in": "r²SCAN+U+rVV10 (U = 2.4 eV on Ni and 1.7 eV on Mn)", "starting_structure": "a guess, made by putting other elements into another crystal's structure, and relaxing or resizing it with learned potentials"}}, "values": {"exfoliation_energy_meV_per_Å2": 18.6, "exfoliation_energy_meV_per_atom": 36, "layer_band_gap_eV": 1.51, "layer_gap_is_direct": false, "layer_least_direct_gap_within_one_spin_eV": 1.61, "layer_valence_top_at": "M", "layer_conduction_bottom_at": "K", "layer_band_gap_hse06_eV": 2.4, "layer_ionisation_energy_eV": 8.53, "layer_electron_affinity_eV": 7.02, "layer_magnetic_order": "ferromagnetic", "layer_net_moment_μB_per_formula_unit": 2.0, "layer_thickness_between_outermost_nuclei_Å": 6.56, "layer_strain_when_freed_percent": -0.5, "layer_spacing_in_the_crystal_Å": 6.79, "shortest_contact_between_layers_Å": 2.86}, "ground_state": {"method": "r²SCAN+U+rVV10", "program": "dft", "energy_above_hull_meV_per_atom": 381, "magnetic_order": "ferromagnetic", "kind_of_order_is_decided_in_this_method": false}, "notes_on_the_results": {"notes": ["Where the edges lie is less sure than the gap, since other valleys may come close.", "In HSE06, by the DFT code, at the same positions and without spin–orbit coupling, the layer's gap is 2.40 eV. The crystal's gap in HSE06 is 2.23 eV.", "The remaining notes are on the crystal's structure and ground state.", "The magnetic order is undecided, since the lowest states are too close to rank with confidence.", "The gap depends on the order: in r²SCAN+U+rVV10 and on the same k-points, another state, with opposed spins and no net moment, has a gap that is 0.10 eV wider."]}, "run_times": {"this_property": ["r²SCAN+U+rVV10 single point, 6 runs (11 atoms, spin-polarised): from 9 s to 23 s (both of those: 100 k-points) on 4 vCPUs (AMD EPYC), summing to 84 s.", "r²SCAN+U+rVV10 single point (11 atoms, 100 k-points, spin-polarised): 9 s on 16 vCPUs (AMD EPYC).", "r²SCAN+U+rVV10 relaxation in a fixed cell, 3 runs (11 atoms, 25 k-points, spin-polarised, cell with vacuum, 5 steps): 9 s each on 16 vCPUs (AMD EPYC), summing to 27 s.", "r²SCAN+U+rVV10 single point with band energies, 2 runs (11 atoms, 25 k-points, spin-polarised, cell with vacuum): 10 s (bands at 40 k-points) and 12 s (bands at 36 k-points) on 16 vCPUs (AMD EPYC).", "HSE06 single point with band energies, 2 runs (11 atoms, spin-polarised): 30 s (48 k-points, bands at 5 k-points) and 46 s (25 k-points, bands at 4 k-points, cell with vacuum) on 16 vCPUs (AMD EPYC).", "Together these used 41 vCPU-minutes."]}}